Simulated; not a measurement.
{"formula": "Cs4AuIBr2", "space_group": "P2/m", "property": "Mössbauer parameters", "of": {"nucleus": "197Au"}, "method": {"name": "r²SCAN+rVV10", "program": "dft", "known_error": "Those of linear gold(I) were 11 to 38% too small, and those of square-planar gold(III) up to 1.9 mm/s off, most of all where the measured one is near zero."}, "notes": ["Spin–orbit coupling is left out, which can move the gradients at and beside Au and I. In our tests it moved some heavy elements' by next to nothing, and Bi's in Bi₂Se₃ by over half.", "The line was fitted to shifts from −1.47 to +2.45 mm/s, so one outside that range may be further off.", "The remaining notes are on the crystal's structure and ground state.", "In our tests on compounds of Rh, Ir, Pd, Pt or Au with oxygen or a halogen, the gap in r²SCAN+rVV10 was typically 30 to 50% narrower than HSE06's, which may itself be too wide."], "structure": {"cell": {"a": 8.965, "b": 5.175, "c": 8.995, "beta": 109.39}, "sites": [["Cs", "2m", 0.2376, 0, 0.738], ["Cs", "2n", 0.2443, 0.5, 0.2561], ["Au", "1a", 0, 0, 0], ["I", "1e", 0.5, 0.5, 0], ["Br", "1f", 0, 0.5, 0.5], ["Br", "1g", 0.5, 0, 0.5]], "relaxed_in": "r²SCAN+rVV10", "starting_structure": "a calculated one from the Alexandria database"}, "values": {"sites": {"Au": {"isomer_shift_mm_per_s": null, "quadrupole_splitting_mm_per_s": 0.12, "Vzz_1e21_V_per_m2": 1.0, "asymmetry": 0.8, "Vzz_axis": "at 44° to its shortest bond (to Cs)"}}}, "ground_state": {"method": "r²SCAN+rVV10", "program": "dft", "energy_above_hull_meV_per_atom": 66, "magnetic_order": "none"}, "notes_on_the_results": {"notes": ["The parameters are for atoms at rest. Velocities are for the γ ray of 77.3 keV. The splitting has the sign of eQVzz, for the ground level's tabulated quadrupole moment Q of +547 mb (Stone, IAEA, INDC(NDS)-0833, 2021).", "At Au the isomer shift comes out as +8.41 mm/s.", "By Löwdin's projections in the DFT code, Au's d orbitals hold 9.85 electrons, and dxy + dx²−y² − (dxz + dyz)/2 − dz² is 0.00, with z along the axis of Vzz. These counts move charge from anions to cations, so they compare only between sites with like neighbours, and to about 0.03 electron. A positive imbalance makes Vzz more positive, but uneven p orbitals, which aren't counted, often outweigh it.", "The isomer shift is against a source in Pt, from the density at the nucleus by a straight line that is fitted to the measured shifts of 12 sites. It misses those by nearly a fifth of their range, so the shift isn't given as a value."]}, "run_times": {"this_property": ["r²SCAN+rVV10 single point with electric field gradients (8 atoms, 120 k-points): 45 s on 4 vCPUs (Intel Xeon).", "r²SCAN+rVV10 single point (8 atoms, 120 k-points): 76 s on 4 vCPUs (Intel Xeon).", "Together these used 8.1 vCPU-minutes."]}}